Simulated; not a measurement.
{"series": "La in place of the oxide's cation, in a stack of monoclinic HfO₂(010) between W(110) electrodes with 5.6 more O per nm², by its depth", "what_changes": "its depth", "about": "These values are gathered from the members' own records, and the series may have further members that aren't given here. A pair of members is compared in the methods that have both. The methods disagree on it if two put it in opposite orders, each by more than any stated margin, and it's otherwise too close to tell if one is within that margin. Signs are counted likewise. A percentage is null where the mean size is within the margin. Agreement between methods doesn't show that they're right.", "quantities": [{"quantity": "the formation energy at the electrode's Fermi level, with atoms from their elements, in eV", "methods_and_checks": ["Plane-wave PAW DFT, with waves that fade out about a cutoff of 510 eV and end at 561, a shifted 2×2×1 k-mesh and 0.2 eV of Gaussian smearing, extrapolated to none. The meta-GGA r²SCAN relaxed all the atoms, and so did the screened hybrid HSE06 for a defect that was put over 3.5 Å into the oxide. The other values, with the meta-GGA LAK's and the GGA PBEsol's, are single points on r²SCAN's structures. Each functional's last run had a search for lower electronic states, and a free spin unless a note says otherwise. A hybrid gives the oxide the widest gap of these, and is the least suited to the metal. Against 10 measured barriers for electrons, in stacks with stoichiometric interfaces, HSE06 was 1.34 eV off on average (42% of their size), mostly too low. That failed our check, as it did no better between like cases than predicting no change. Against 8 measured barriers for electrons, in stacks with oxidised interfaces, HSE06 was 0.80 eV off on average (25% of their size), mostly too low. That failed our check, as it did no better between like cases than predicting no change. A defect's shift of the barrier had the measured sign in 9 of 9 cases in HSE06, as a median over sites, though 7 of those medians were under 0.1 eV. No formation energy or size of a shift was checked. The cell is neutral, so any charge on the defect comes from the electrodes, whose Fermi level sets it. Every value is for this cell's 9.4 × 10¹³ defects per cm², with no correction to a lone defect. Inside the oxide that density favours smaller charges, lowers a positive defect's levels and raises a negative one's. No value has vibrations or temperature."], "members": [{"member": "2.7 Å from the electrode's outer plane at interface 1, where Hf85 had six O", "note": "The barrier's shift is this form's, and not the defect's in general. In r²SCAN another form, in which no atom has left its site, is 0.08 eV higher, and at this cell's density shifts it by +0.37 eV instead of +0.26.", "HSE06": 0.79, "LAK": 0.96, "r²SCAN": 0.71, "PBEsol": 0.41}, {"member": "10.6 Å from the electrode's outer plane at interface 2, in the monoclinic HfO₂, where Hf163 had seven O", "note": "Its charge state is −1 in HSE06, LAK and r²SCAN. In HSE06 the bonding also changed over 5 Å from the defect (W1–O238), which is particular to this model, and the bands' shifts include that dipole.", "HSE06": 1.21, "LAK": 1.62, "r²SCAN": 1.24}], "agreement": {"margin": 0.05, "all methods": {"on_each_member's_sign": {"agree": 2, "disagree": 0}, "on_each_pair's_order": {"agree": 1, "disagree": 0}}, "LAK against HSE06": {"on_each_member's_sign": {"agree": 2, "disagree": 0}, "on_each_pair's_order": {"agree": 1, "disagree": 0}, "mean_difference": 0.29, "mean_absolute_difference_as_percent_of_the_mean_size": 29.0, "mean_absolute_difference_in_changes_between_members_as_percent_of_their_mean_size": 57.1}, "r²SCAN against HSE06": {"on_each_member's_sign": {"agree": 2, "disagree": 0}, "on_each_pair's_order": {"agree": 1, "disagree": 0}, "mean_difference": -0.025, "mean_absolute_difference_as_percent_of_the_mean_size": 5.5, "mean_absolute_difference_in_changes_between_members_as_percent_of_their_mean_size": 26.2}}}]}